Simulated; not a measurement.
{"subject": "InSb with Bi on 3.12% of the Sb sites (4.5×10²⁰ cm⁻³)", "series": ["Dopants on 3.12% of the Sb sites of InSb (4.5×10²⁰ cm⁻³)", "Bi on Sb in InSb"], "host": {"name": "InSb", "space_group": "F-43m", "conventional_vectors_ang": {"a": [6.521, 0.0, 0.0], "b": [0.0, 6.521, 0.0], "c": [0.0, 0.0, 6.521]}, "about": "Its lattice was relaxed beforehand in our DFT code, with r²SCAN+rVV10.", "conduction_edge_at": "Γ", "valence_edge_at": "Γ"}, "cell": {"about": "One neutral dopant in a periodic cell with the undoped lattice, so the dopants form an ordered array, all of them substitutional, with no pairs, clusters or compensating defects. It doesn't show whether so much can be dissolved, or how much of it would be active in a real sample. In particular, one neutral dopant can't form a negative DX centre by taking another's electron.", "formula": "In32Sb31Bi", "nearest_dopants_apart_ang": 13.0, "vectors_ang": [[13.041, 0.0, 0.0], [0.0, 13.041, 0.0], [0.0, 0.0, 13.041]]}, "structure": {"method": "r²SCAN in VASP 6.6.1 (our patched build), on a k-mesh of 3×3×3, through Γ, with our own optimiser. PBEsol first relaxed 6 starts with no symmetry in a cell of 64 atoms: the dopant on its site, with its neighbours moved out or in, with a bond broken in either of two ways, and shaken. r²SCAN then relaxed the lowest few there, each with the symmetry that it nearly had, and the best once more with no symmetry and a bond stretched. A form with less symmetry is taken only if it's lower by about 0.03 eV. In r²SCAN, a dopant whose valence differs from the replaced atom's began with a moment, and unless one is given lost it, or was lower without it. A hybrid's own relaxation, which wasn't run, might trap a carrier that this leaves free.", "site": "Sb site, beside 4 In", "point_group": "-43m", "keeps_the_site's_symmetry": true, "dopant's_move_ang": 0.0, "bonds_ang": ["In 2.876", "In 2.876", "In 2.876", "In 2.876"], "the_replaced_atom's_bonds_ang": ["In 2.824", "In 2.824", "In 2.824", "In 2.824"], "atoms_near_the_dopant_ang": ["Bi 0.000 0.000 0.000", "In 1.661 -1.661 1.660", "In 1.661 1.661 -1.661", "In -1.661 -1.661 -1.661", "In -1.661 1.661 1.660"]}, "lattice_strain": {"method": "r²SCAN in VASP 6.6.1 (our patched build): the doped cell's stress, less the undoped cell's and corrected for the plane waves' cutoff and the forces left on its atoms, over the host's stiffness. This is the strain that would free the cell, to first order, averaged over the dopant's orientations. It includes the free carriers' own effect. The bands below are at the undoped lattice, and the gap's further change is the undoped host's under this strain, in r²SCAN.", "known_error": "Against measured lattices, for 17 dopants in Si, Ge, diamond, GaAs, GaSb and two oxides, the median error in the strain over the dopants' density was 0.25 Å³, or 9%, with every sign right, which passed our check. In those oxides, Nb's in SrTiO₃ was 1% too large, and Sn's in In₂O₃ 37% too small. It has no layered host.", "mean_linear_strain_percent": 0.095, "linear_strain_over_the_dopants'_density_ang3": 2.1, "gap's_further_change_eV": -0.017}, "bands": {"method": "Each method is a self-consistent run in VASP 6.6.1 (our patched build) on the structure above, with a Gaussian smearing of 0.08 eV and no spin–orbit coupling. Our own script unfolds its orbitals by projecting them on the host's Bloch states. A doped cell's band edge is where most of the weight of the host's edge state has gone, so the dopant's own states may lie in the gap beyond it. Where the dopant splits degenerate states, an edge or valley is the mean of those that fold onto one k-point of the cell. Changes are from the same cell with no dopant, and an edge's own shift is against the mean potential at the cores of the host's atoms beyond the dopant's neighbours. A share on an atom is that of the weight within all the atoms' spheres. Carriers count as free where over half of their orbital (or 35%, if that gives a whole number of them) lies on the host's few states nearest the edge, or nearly all on its nearest dozen, and the edge itself holds some. Two filled orbitals that share one such state evenly count as one. The plane waves reach 330 eV, with the PAW files Bi_d_GW, In_d_GW and Sb_GW. The array folds host states near the conduction edge onto each other, and the dopant's self-consistent potential mixes them. The scattering potential is the root-mean-square matrix element between those that first become nearly level, about 0.74 eV from the edge and 0.83 Å⁻¹ apart, times the cell's volume. Where a second band is nearly level at the same wavevector, the mean includes the element with it too, which may be zero by symmetry. In the Born approximation the rate of scattering between them goes as its square. It isn't a mobility, and says nothing of scattering between other states. It's left out where the dopant mixes them strongly with further levels.", "known_error": "For 11 isovalent dopants in tetrahedral hosts and In₂O₃, HSE06's change of gap, with the lattice free, always had the measured sign, and a median error of 0.02 eV, or 18% (15 to 34% in the meta-GGAs). It missed our check on the differences between one host's dopants. In our tests on F in ZnO and Al in Si, a cutoff of 620 eV with finer grids moved the meta-GGAs' change of gap, Fermi level and mass by at most 1%. For Al in 54 atoms of Si, a finer k-mesh moved HSE06's by 3%, 1% and under 1%. The array's shape matters. For 147 dopants in two shapes of cell, scaled to one concentration, r²SCAN's change of gap differed by a median of 0.012 eV (28% of it), and for one in ten by over 0.04 eV, or more than its own size. ", "HSE06, a screened hybrid": {"k_mesh": "2×2×2, shifted off Γ", "spin": "It was run without spin.", "outcome": "It gives no free carriers.", "undoped_gap_eV": 0.317, "gap_change_eV": -0.043, "conduction_edge": {"shift_eV": -0.027, "weight_kept_percent": 99, "on_the_dopant_percent": 1.5}, "valence_edge": {"shift_eV": 0.016, "weight_kept_percent": 100, "on_the_dopant_percent": 2.6}, "gap_between_the_cell's_filled_and_empty_bands_at_the_k_points_run_eV": 0.274, "conduction_band_at_the_level_that_one_electron_for_each_dopant_would_reach": {"slope_over_the_undoped_band's": 1.01, "at_each_pair_of_k_points": [1.01, 1.01], "with_only_the_seven_nearest_put_down_to_the_array": 1.01, "with_the_array's_own_slowing": 1.0, "weight_kept_percent": 99, "on_the_dopant_percent": 1.6, "mostly_in_its_shell": "s", "on_the_replaced_atom_when_undoped_percent": 1.5}, "scattering_potential_for_electrons_eV_ang3": 20.0}, "r²SCAN, a meta-GGA": {"k_mesh": "6×6×6, shifted off Γ", "spin": "It was run without spin.", "outcome": "It gives no free carriers.", "gap_change_eV": -0.04, "conduction_edge": {"shift_eV": -0.025, "weight_kept_percent": 99, "on_the_dopant_percent": 1.4}, "valence_edge": {"shift_eV": 0.015, "weight_kept_percent": 100, "on_the_dopant_percent": 2.6}, "conduction_band_at_the_level_that_one_electron_for_each_dopant_would_reach": {"slope_over_the_undoped_band's": 1.01, "at_each_pair_of_k_points": [1.01, 1.01], "with_only_the_seven_nearest_put_down_to_the_array": 1.01, "with_the_array's_own_slowing": 1.0, "weight_kept_percent": 99, "on_the_dopant_percent": 1.4, "mostly_in_its_shell": "s", "on_the_replaced_atom_when_undoped_percent": 1.4}, "scattering_potential_for_electrons_eV_ang3": 17.0}, "TASK, a meta-GGA made for band gaps": {"k_mesh": "6×6×6, shifted off Γ", "spin": "It was run without spin.", "outcome": "It gives no free carriers.", "gap_change_eV": -0.047, "conduction_edge": {"shift_eV": -0.03, "weight_kept_percent": 99, "on_the_dopant_percent": 1.7}, "valence_edge": {"shift_eV": 0.017, "weight_kept_percent": 100, "on_the_dopant_percent": 2.8}, "conduction_band_at_the_level_that_one_electron_for_each_dopant_would_reach": {"slope_over_the_undoped_band's": 1.01, "at_each_pair_of_k_points": [1.01, 1.01], "with_only_the_seven_nearest_put_down_to_the_array": 1.01, "with_the_array's_own_slowing": 1.0, "weight_kept_percent": 99, "on_the_dopant_percent": 1.7, "mostly_in_its_shell": "s", "on_the_replaced_atom_when_undoped_percent": 1.6}, "scattering_potential_for_electrons_eV_ang3": 25.0}, "LAK, a meta-GGA made for gaps and bonding": {"k_mesh": "6×6×6, shifted off Γ", "spin": "It was run without spin.", "outcome": "It gives no free carriers.", "gap_change_eV": -0.049, "conduction_edge": {"shift_eV": -0.031, "weight_kept_percent": 99, "on_the_dopant_percent": 1.7}, "valence_edge": {"shift_eV": 0.018, "weight_kept_percent": 100, "on_the_dopant_percent": 2.7}, "conduction_band_at_the_level_that_one_electron_for_each_dopant_would_reach": {"slope_over_the_undoped_band's": 1.01, "at_each_pair_of_k_points": [1.01, 1.01], "with_only_the_seven_nearest_put_down_to_the_array": 1.01, "with_the_array's_own_slowing": 1.0, "weight_kept_percent": 99, "on_the_dopant_percent": 1.6, "mostly_in_its_shell": "s", "on_the_replaced_atom_when_undoped_percent": 1.5}, "scattering_potential_for_electrons_eV_ang3": 26.0}}, "run_times": ["PBEsol relaxation of a doped cell in VASP, 6 runs (64 atoms): 219 to 502 s each on 8 vCPUs (AMD EPYC).", "r²SCAN relaxation of a doped cell in VASP, 2 runs (64 atoms): 198 to 2,443 s each on 32 vCPUs (AMD EPYC).", "r²SCAN stress of the doped cell in VASP (64 atoms): 1,564 s on 32 vCPUs (AMD EPYC).", "r²SCAN stress of the undoped cell in VASP (64 atoms): 1,483 s on 32 vCPUs (AMD EPYC).", "r²SCAN bands of the doped cell in VASP (64 atoms): 1,513 s on 32 vCPUs (AMD EPYC).", "r²SCAN bands of the undoped cell in VASP (64 atoms): 1,337 s on 32 vCPUs (AMD EPYC).", "TASK bands of the doped cell in VASP (64 atoms): 1,385 s on 32 vCPUs (AMD EPYC).", "TASK bands of the undoped cell in VASP (64 atoms): 1,021 s on 32 vCPUs (Intel Xeon).", "LAK bands of the doped cell in VASP (64 atoms): 1,391 s on 32 vCPUs (AMD EPYC).", "LAK bands of the undoped cell in VASP (64 atoms): 1,173 s on 32 vCPUs (AMD EPYC).", "HSE06 bands of the doped cell in VASP (64 atoms): 7,009 s on 32 vCPUs (AMD EPYC).", "HSE06 bands of the undoped cell in VASP (64 atoms): 4,522 s on 32 vCPUs (Intel Xeon)."]}